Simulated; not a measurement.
{"formula": "Ba2Pd2GaAl", "space_group": "Ibam", "property": "electric field gradients and quadrupole couplings", "method": {"name": "r²SCAN+rVV10", "program": "our DFT code", "known_error": "In our tests on 74 crystals, 83 quadrupole couplings of various elements lay typically 10% from the measured ones, and within 25% four times in five, though small ones can be far off."}, "notes": ["The gradients are for atoms at rest. Vzz is the tensor's principal value of largest size. A coupling is the size of eQVzz/h, for the isotope's tabulated quadrupole moment Q (Stone, IAEA, INDC(NDS)-0833, 2021).", "The gradient at Pd is what is left of large parts that cancel. In our repeats of gradients over 0.3 × 10²¹ V/m² that passed our other checks, our DFT code's and VASP's sizes differed by over a quarter at 3 of 36 sites of Pd and 12 of 55 of Pt."], "caution": "Some of these results are doubtful; see the notes after them.", "structure": {"cell": {"a": 6.097, "b": 17.101, "c": 6.168}, "sites": [["Ba", "8j", 0.2463, 0.1609, 0], ["Pd", "8j", 0.2443, 0.4213, 0], ["Ga", "4a", 0, 0, 0.25], ["Al", "4b", 0.5, 0, 0.25]], "relaxed_in": "r²SCAN+rVV10", "starting_structure": "a calculated one from the Alexandria database"}, "values": {"sites": {"Ba": {"Vzz_1e21_V_per_m2": 2.56, "asymmetry": 0.0, "isotope": "137Ba", "quadrupole_coupling_size_MHz": 14.6, "highest_NQR_line_MHz": 7.3}, "Pd": {"Vzz_1e21_V_per_m2": 1.16, "asymmetry": 0.03, "isotope": "105Pd", "quadrupole_coupling_size_MHz": 18.6, "highest_NQR_line_MHz": 5.57}, "Ga": {"Vzz_1e21_V_per_m2": -4.07, "asymmetry": 0.55, "isotope": "69Ga", "quadrupole_coupling_size_MHz": 16.8, "highest_NQR_line_MHz": 8.84}, "Al": {"Vzz_1e21_V_per_m2": -1.16, "asymmetry": 0.67, "Vzz_axis": "along b", "isotope": "27Al", "quadrupole_coupling_size_MHz": 4.12, "highest_NQR_line_MHz": 1.15}}}, "ground_state": {"method": "r²SCAN+rVV10", "program": "our DFT code", "energy_above_hull_meV_per_atom": 91, "magnetic_order": "none"}, "notes_on_the_results": {"notes": ["By Löwdin's projections, Al's p orbital along the axis of Vzz holds 0.76 electrons, and the two across it 0.64 each on average. These counts move charge from anions to cations, so they compare only between sites with like neighbours, and to about 0.03 electron. In our tests an imbalance of under 0.2 electron followed the gradient poorly.", "At Ba, Pd and Ga, a coarser mesh of k-points may change the gradient by up to a quarter, or by 0.04 × 10²¹ V/m² where it is small."]}, "run_times": {"this_property": ["Our DFT code, r²SCAN+rVV10 single point with electric field gradients, 2 runs (12 atoms): 14 s (256 k-points) and 23 s (576 k-points) on 16 vCPUs (AMD EPYC).", "Our DFT code, r²SCAN+rVV10 single point (12 atoms, 256 k-points): 20 s on 16 vCPUs (AMD EPYC).", "Together these used 15 vCPU-minutes."]}}